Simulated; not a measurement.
{"formula": "SrLu2O4", "space_group": "Pnma", "property": "quasiparticle band gap", "method": {"name": "G₀W₀ from r²SCAN with the DFT code's correction for the incomplete basis and the self-energy's off-diagonal terms, without phonons or spin–orbit coupling, but for the values that name the coupling", "program": "The DFT code, with the basis correction and the off-diagonal terms from", "known_error": "In our tests on 3 compounds of Lu, G₀W₀ from r²SCAN with the basis correction and the self-energy's diagonal alone was 0.5 eV (8%) wider than the one measured band gap, of 5.79 eV. It lay from 0 to 0.12 eV below the 2 measured optical gaps, which excitons can lower, and differed from them by 4% in the median. Spin–orbit coupling was included in 2 of those tests. This record also has the off-diagonal terms, which usually narrow the gaps of Lu's oxides. With them and with spin–orbit coupling, in one compound of Lu, G₀W₀ from r²SCAN was 0.1 eV (1%) wider than the one measured band gap, of 5.79 eV."}, "notes": ["For the gap with spin–orbit coupling, each band edge is moved as the coupling moves it in r²SCAN.", "r²SCAN puts lutetium's filled 4f level too high, so the change that the coupling makes there may be far too large.", "Excitons absorb light below this gap: by some tens of meV in a covalent semiconductor, by up to several tenths of an eV in an oxide, and by 1 to 4 eV where molecular ions or separate groups, such as NO₂⁻ or VO₄³⁻, hold them.", "Coordinates of k are in the reciprocal axes of the conventional cell."], "caution": "Some of these results are doubtful; see the notes after them.", "values": {"band_gap_eV": 6.14, "gap_type": "direct, or nearly so", "valence_top_at": "Γ", "conduction_bottom_at": "Γ", "least_direct_gap_eV": 6.14, "numerical_error_eV": 0.25, "quasiparticle_weight_at_valence_top": 0.78, "quasiparticle_weight_at_conduction_bottom": 0.85, "gap_between_the_same_states_in_r²SCAN_eV": 4.07, "gap_between_the_same_states_with_bare_exchange_eV": 15.7, "band_gap_with_spin_orbit_eV": 5.95, "gap_type_with_spin_orbit": "direct", "least_direct_gap_with_spin_orbit_eV": 5.95}, "structure": {"cell": {"a": 9.965, "b": 3.331, "c": 11.73}, "sites": [["Sr", "4c", 0.2462, 0.25, 0.1508], ["Lu", "4c", 0.0739, 0.25, 0.3883], ["Lu", "4c", 0.0786, 0.25, 0.8912], ["O", "4c", 0.0757, 0.25, 0.5762], ["O", "4c", 0.2902, 0.25, 0.8306], ["O", "4c", 0.3776, 0.25, 0.521], ["O", "4c", 0.4816, 0.25, 0.2832]], "relaxed_in": "r²SCAN", "starting_structure": "a calculated one from the Open Quantum Materials Database"}, "ground_state": {"method": "r²SCAN", "program": "dft", "energy_above_hull_meV_per_atom": 0, "band_gap_eV": 4.07, "magnetic_order": "none"}, "notes_on_the_results": {"notes": ["Other k-points, in another valley or along a flat band, lie so near an edge in energy that whether the gap is direct is too close to tell. Taken at face value, the valence band is 0.07 eV lower at the zone-boundary point k = (0, 0, 0.5) than at Γ.", "On 12 k-points, with the screening and the empty bands cut off at 100 eV, G₀W₀'s gap is an unconverged 5.99 eV between the two states that form the edges with the basis correction, but before the bands mix. Extrapolating the mesh, from 6 and 12 points, changes that by +0.01 eV. The DFT code's own correction for the incomplete basis, taken from two further runs on that finer mesh, one without it and one with it and with the program's own choice of bands and screening cutoff, changes it by +0.54 eV. The self-energy's off-diagonal terms, which let the bands mix, are from one more run on that mesh, and change the gap by −0.39 eV. The numerical error is about ±0.25 eV, mostly from the basis. The basis's share of that error isn't measured for this crystal, but is taken as 40% of the correction, and at least 0.25 eV. That of the mixing isn't estimated, and is left out.", "Where r²SCAN mixes Lu's filled 4f levels into the valence top, the off-diagonal terms can undo part of that and raise the top, though no second code has checked by how much.", "The weights Z, the gaps between the same states and any remark on the bands' order are for the states before they mix.", "The compact f levels of Lu converge very slowly with the basis in GW, so where they form a band edge, the gap rests on the DFT code's correction for that basis, and may be off by a few tenths of an eV. Its accuracy isn't established for Lu, where the error may be larger.", "The quasiparticle equation is linearised, but for the off-diagonal terms' effect, which is the difference between its roots with and without them. The weights Z are from the runs without the basis correction.", "The DFT code gives the quasiparticle levels and their correction for the basis, and our own scripts extrapolate them in k-points and interpolate them onto a denser mesh of k-points.", "The remaining notes are on the crystal's structure and ground state.", "Learned potentials relaxed some other structures of this formula and put them higher, and DFT didn't calculate them, so one may still be lower."]}, "run_times": {"this_property": ["G₀W₀@r²SCAN quasiparticle energies with their ground state (28 atoms, 6 k-points, 1,052 bands, 100 eV screening cutoff): 6.0 min on 4 vCPUs (Intel Xeon).", "G₀W₀@r²SCAN quasiparticle energies with their ground state (28 atoms, 12 k-points, 1,052 bands, 100 eV screening cutoff): 72 s on 16 vCPUs (AMD EPYC).", "r²SCAN single point with band energies (28 atoms, 24 k-points, bands at 5 k-points): 46 s on 4 vCPUs (Intel Xeon).", "G₀W₀@r²SCAN quasiparticle energies without the basis correction, with their ground state (28 atoms, 12 k-points, 1,052 bands, 100 eV screening cutoff): 9.3 min on 4 vCPUs (Intel Xeon).", "G₀W₀@r²SCAN quasiparticle energies with the basis correction, with their ground state (28 atoms, 12 k-points, 772 bands, 101 eV screening cutoff): 13 min on 4 vCPUs (Intel Xeon).", "G₀W₀@r²SCAN quasiparticle energies with the basis correction and off-diagonal terms, with their ground state (28 atoms, 12 k-points, 772 bands, 101 eV screening cutoff): 7.0 min on 4 vCPUs (Intel Xeon).", "r²SCAN+SOC single point with band energies (28 atoms, 24 k-points, with a search for the band edges over many further k-points): 77 s on 16 vCPUs (Intel Xeon).", "Together these used 3.1 vCPU-hours."]}}